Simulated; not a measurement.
{"formula": "Sr3InO", "space_group": "C2/c", "property": "plasma frequency and Fermi velocity", "method": {"name": "r²SCAN+rVV10", "program": "The DFT code and BoltzTraP2 26.3.1", "known_error": "In our tests on 28 metals, its plasma frequencies missed the measured ones by 13% in the median and were mostly too high, most of all in the magnets Fe and FeSn, at 1.7 and 2.6 times the measured."}, "notes": ["BoltzTraP2 interpolated the bands from 1369 irreducible k-points. The sums over the Fermi surface are at 300 K, without spin–orbit coupling. The plasma frequency is Drude's, unscreened. All electrons are taken to have one mean free path λ, which isn't calculated. Correlations that make electrons heavier are left out."], "structure": {"cell": {"a": 7.365, "b": 12.674, "c": 6.996, "beta": 102.85}, "sites": [["Sr", "4e", 0, 0.2375, 0.25], ["Sr", "8f", 0.2179, 0.0382, 0.0039], ["In", "4e", 0, 0.7325, 0.25], ["O", "4e", 0, 0.0496, 0.25]], "relaxed_in": "r²SCAN+rVV10", "starting_structure": "a calculated one from the Alexandria database"}, "values": {"plasma_frequency_eV": 2.47, "rms_fermi_velocity_1e5_m_per_s": 4.84, "resistivity_times_mean_free_path_1e-16_ohm_m2": 42.2, "lowest_plasma_frequency_eV": 0.81, "highest_plasma_frequency_eV": 3.52, "resistivity_times_mean_free_path_along_best_axis_1e-16_ohm_m2": 23.3, "resistivity_times_mean_free_path_along_worst_axis_1e-16_ohm_m2": 246}, "ground_state": {"method": "r²SCAN+rVV10", "program": "dft", "energy_above_hull_meV_per_atom": 114, "magnetic_order": "none"}, "notes_on_the_results": {"notes": ["The plasma frequency is 3.52 eV at 2° from [101], 2.31 at 5° from [10−1] and 0.81 along b, with a root mean square of 2.47. On their own k-mesh, these sums have 0.32 states per eV and atom at the Fermi level.", "The resistivity times λ is 23.3 × 10⁻¹⁶ Ω m² at 3° from [101], 41.6 at 6° from [10−1] and 246 along b, with a harmonic mean of 42.2.", "The remaining notes are on the crystal's structure and ground state.", "The crystal lies 114 meV per atom above another structure of this formula, one from OQMD in space group Pm-3m."]}, "run_times": {"this_property": ["r²SCAN+rVV10 single point with band energies, 7 runs (10 atoms, 135 k-points): from 14 s (bands at 193 k-points) to 41 s (bands at 1,369 k-points) on 16 vCPUs (AMD EPYC), summing to 2.5 min.", "BoltzTraP2, band interpolation and Boltzmann transport, 4 runs (10 atoms): from 4 s (6 bands, 193 irreducible k-points) to 15 s (6 bands, 1,369 irreducible k-points) on 4 vCPUs (AMD EPYC), summing to 32 s.", "Together these used 43 vCPU-minutes."]}}